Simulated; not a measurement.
{"formula": "Hf3Te4", "space_group": "P6_3/m", "property": "Bader charges", "method": {"name": "r²SCAN+rVV10, with Bader's analysis of the density", "program": "our DFT code", "known_error": "In our tests on over 100 crystals, our DFT code's and VASP's mean charges of an element differed by 0.01 e in the median, and by about 0.3 e at most, in perchlorates, where our DFT code's match a calculation with all the electrons."}, "notes": ["Sites are numbered by element in the order of the structure's list, and are given only where an element's atoms differ by 0.05 e or more.", "A Bader charge is not an oxidation state: in a salt it's usually smaller, and in an alloy it also counts how the atoms share the space.", "Our own script averages the atoms' charges, and gives any maximum of the density on a bond between two like atoms of a non-metal or metalloid to those atoms.", "Electrons between the atoms, as in an electride, count as an atom's unless the density has a maximum there.", "The values leave out spin–orbit coupling."], "structure": {"cell": {"a": 10.884, "c": 3.923}, "sites": [["Hf", "6h", 0.4911, 0.1234, 0.25], ["Te", "2c", "1/3", "2/3", 0.25], ["Te", "6h", 0.3406, 0.2869, 0.25]], "relaxed_in": "r²SCAN+rVV10", "starting_structure": "a calculated one from the Open Quantum Materials Database"}, "values": {"mean_charges_e": {"Hf": 1.49, "Te": -1.12}, "charges_of_unlike_sites_e": {"Te1": -1.3, "Te2": -1.05}, "mean_basin_volumes_Å3": {"Hf": 15.7, "Te": 36.0}}, "ground_state": {"method": "r²SCAN+rVV10", "program": "our DFT code", "energy_above_hull_meV_per_atom": 15, "magnetic_order": "none"}, "notes_on_the_results": {"notes": ["The basins leave out 5% of the cell, where the density is under 0.001 electrons per bohr³.", "The remaining notes are on the crystal's structure and ground state.", "An estimate puts this formula's other structure higher. It rests on a stored DFT result in VASP's r²SCAN+rVV10, shifted by a fit to the scale of our DFT code's r²SCAN+rVV10. Only the shift depends on a structure that a learned potential relaxed."]}, "run_times": {"this_property": ["Our DFT code, r²SCAN+rVV10 single point with Bader charges (14 atoms, 325 k-points): 24 s on 16 vCPUs (AMD EPYC)."]}}